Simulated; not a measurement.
{"formula": "Sc6Al2O", "space_group": "Fm-3m", "property": "surface energy and work function", "of": {"face": "(1 1 1)", "termination": "half a plane of O, with Sc3Al at 1.28 Å beneath it as cut"}, "method": {"name": "r²SCAN on a slab", "program": "dft", "known_error": "In our r²SCAN tests on four faces of Fe and Ni, work functions were 0.25 to 1.0 eV too low, and Fe's mean surface energy matched measurement; other magnets' are untested."}, "notes": ["The slab was started in the crystal's magnetic order, and no other was tried at the face.", "The surface stress is rough: in our test on one face of a metal, it went from 0.8 to 1.9 N/m with the mesh and the thickness.", "The cut leaves half of one plane on each side, and a face that ends in a whole plane can have very different values.", "The cut breaks 17.8 Sc–Al (3.13 Å), 17.8 Sc–Sc (3.12 Å) and 8.9 Sc–O (2.20 Å) bonds per nm², for the two new faces together.", "The slab is bare and stoichiometric. A learned potential (PET-OMat) chose its cut and starting positions, from which r²SCAN relaxed it. A reconstruction may have been missed, and no other thickness was tried."], "caution": "The crystal's structure or ground state is in some doubt; see the notes after the results.", "structure": {"cell": {"a": 8.831}, "sites": [["Sc", "24e", 0.2489, 0, 0], ["Al", "8c", 0.25, 0.25, 0.25], ["O", "4a", 0, 0, 0]], "relaxed_in": "r²SCAN", "starting_structure": "a calculated one from the Alexandria database", "slab": {"atoms": 36, "thickness_A": 10.2, "surface_cell": {"a": 6.23, "b": 10.8, "gamma": 90.0}}}, "values": {"surface_energy_J_per_m2": 1.23, "work_function_eV": 3.74, "tensile_surface_stress_averaged_over_directions_N_per_m": 0.2, "outer_atoms_move_out_from_slab_middle_A": {"O": -0.37}}, "ground_state": {"method": "r²SCAN", "program": "dft", "energy_above_hull_meV_per_atom": 40, "magnetic_order": "antiferromagnetic", "kind_of_order_is_decided_in_this_method": false}, "notes_on_the_results": {"notes": ["Another cut of this face gives 1.24 J/m², as the mean of its two sides.", "The remaining notes are on the crystal's structure and ground state.", "The magnetic order is undecided, since the lowest states are too close to rank with confidence. DFT often gives a metal weak moments that the real one lacks, so this one's may not be real.", "In its magnetic order, a distortion strains the crystal by up to 0.4%, which is averaged out in the structure that is given."]}, "run_times": {"this_property": ["The learned potential PET-OMat, first guess at the structure, which DFT may not use (18 atoms): 10 s on 4 vCPUs (AMD EPYC).", "The learned potential PET-OMat, screening and relaxations of candidate slabs, 4 runs: from 21 s (at most 96 atoms, 1 face) to 66 s (at most 96 atoms, 5 faces) on 16 vCPUs (AMD EPYC), summing to 3.0 min.", "r²SCAN relaxation in a fixed cell, 6 runs (spin-polarised, cell with vacuum): from 31 s (18 atoms, 36 k-points, 4 steps) to 9.5 min (72 atoms, 16 k-points, 6 steps) on 16 vCPUs, summing to 25 min.", "r²SCAN single point, 10 runs (spin-polarised): from 39 s (18 atoms, 81 k-points, cell with vacuum) to 13 min (72 atoms, 30 k-points, cell with vacuum) on 16 vCPUs (AMD EPYC), summing to 38 min.", "Together these used 18 vCPU-hours.", "These runs were for 6 cuts of its faces together."]}}